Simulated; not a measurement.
{"formula": "SrBr2·6H2O", "space_group": "P321", "property": "band gap", "method": {"name": "HSE06, without phonons or spin–orbit coupling, but for the values that name the coupling", "program": "dft"}, "values": {"band_gap_eV": 5.47, "gap_type": "direct", "valence_top_at": "Γ", "conduction_bottom_at": "Γ", "least_direct_gap_eV": 5.47, "band_gap_with_spin_orbit_eV": 5.42}, "structure": {"cell": {"a": 8.149, "c": 4.067}, "sites": [["Sr", "1a", 0, 0, 0], ["O", "3e", 0.3135, 0, 0], ["O", "3f", 0.786, 0, 0.5], ["H", "6g", 0.0954, 0.4331, 0.9044], ["H", "6g", 0.1088, 0.767, 0.4789], ["Br", "2d", "1/3", "2/3", 0.5593]], "relaxed_in": "r²SCAN+rVV10", "starting_structure": "a measured one from the Crystallography Open Database"}, "ground_state": {"method": "r²SCAN+rVV10", "program": "dft", "energy_above_hull_meV_per_atom": 0, "band_gap_eV": 4.64, "magnetic_order": "none"}, "notes_on_the_results": {"notes": ["The gap with spin–orbit coupling is HSE06's, less the 0.05 eV that the coupling takes from the gap in r²SCAN on this structure."], "on_the_method": {"known_error": "In our tests on crystals other than halides to which it gave 4 to 6 eV, HSE06 missed 14 measured band gaps by 0.4 eV on average, nearly always too narrow, and 28 edges of absorption by as much, either way."}}, "run_times": {"this_property": ["HSE06 single point with band energies (21 atoms, 36 k-points, bands at 1 k-point): 16 s on 16 vCPUs (AMD EPYC).", "r²SCAN single point, 2 runs (21 atoms): 8 s (45 k-points) and 16 s (243 k-points) on 4 vCPUs (AMD EPYC).", "r²SCAN single point with band energies (21 atoms, 45 k-points, bands at 64 k-points): 9 s on 16 vCPUs (AMD EPYC).", "r²SCAN single point with band energies (21 atoms, 45 k-points, bands at 4 k-points): 10 s on 4 vCPUs (AMD EPYC).", "r²SCAN+SOC single point with band energies (21 atoms, 45 k-points, with a search for the band edges over many further k-points): 23 s on 16 vCPUs (AMD EPYC).", "Together these used 15 vCPU-minutes.", "Of these, the runs added for a study of the band edges with spin–orbit coupling (methods run: r²SCAN, r²SCAN+SOC) used 11 vCPU-minutes.", "A calculation may also rest on runs that weren't added for it."]}}